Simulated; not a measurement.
{"material": "amorphous Al₆₁Li₂₀Sr₁₉ oxide", "family": "silicate glasses and oxynitrides", "design": {"base": "Al", "second": "Sr", "second_percent": 19, "third": "Li", "third_percent": 20, "fourth": null, "fourth_percent": 0, "nitrogen": 0}, "nominal_atomic_percent": {"Al": 27.66, "Li": 9.07, "O": 54.65, "Sr": 8.62}, "method": "One cell of this glass, which learned potentials quenched from the melt and DFT then relaxed. One cell's values scatter about the glass's. Springs kept the hot anions from pairing. So fast a quench leaves more disorder than a real glass has, and the composition may really crystallise or unmix. VASP then calculated the cells in r²SCAN+rVV10 at one k-point, without spin. A cell counts as relaxed if no force is over 0.15 eV/Å. A learned potential proposes how the ions follow a strain or a field, and directions in which it slides are pinned. That can leave one cell's modulus a fifth too high. The moduli are Voigt's averages, an upper bound. Neighbours are counted within 1.32 times the cation's usual distance to its three nearest anions, and their means are over the cations. The mean bond length averages each kind of bond's median. The formation energy is from the elements' crystals and molecules, whose runs had their own cutoff and k-meshes, with no correction. The electrons' responses are plain r²SCAN's. The spectrum is of independent electrons on a finer mesh, with the empty bands raised by HSE06's shift. Tauc's line is fitted where α is 30,000 to 200,000 per cm, and no gap is given where it ends well below the cells' lowest transitions. The index is at 633 nm, from ε∞ in a finite field, with that spectrum's dispersion.", "check_against_measurements": {"summary": "Against measurements on dense films and bulk glasses of oxides and oxynitrides, this method's mean error, and its root-mean-square error in a change, were: density 1% low and 5% (45 cases); Young's modulus 18% low and 21% (29 cases); index 1% high and 3% (34 cases); dielectric constant κ 3% low and 37% (76 cases); Tauc gap 13% low and 23% (31 cases, and 1 with no value). Over amorphous materials of all sorts, they were 1% high and 2% for 50 bond lengths, and 1% high and 13% for 53 coordination numbers. No formation energy or thermal conductivity was compared.", "properties": {"density": {"bar": "met", "least_change_taken_as_resolved": "12%"}, "Young's modulus": {"bar": "missed, with an error in a change of 21% (23% among films), against a bar of 11% and 64% for predicting no change", "least_change_taken_as_resolved": "26%"}, "refractive index": {"bar": "missed, with an error in a change of 4.1% among films, against a bar of 3.5% and 19% for predicting no change", "least_change_taken_as_resolved": "7%"}, "dielectric constant κ": {"bar": "missed, with an error in a change of 37% (45% among films), against a bar of 15% and 90% for predicting no change", "least_change_taken_as_resolved": "45%"}, "Tauc gap": {"bar": "missed, with an error in a change of 23%, against a bar of 9% and 39% for predicting no change", "least_change_taken_as_resolved": "26%"}, "mean bond length": {"bar": "missed, with an error in a change of 2.7% among films, against a bar of 2% and 22% for predicting no change", "least_change_taken_as_resolved": "4%"}, "mean coordination number": {"bar": "missed, with an error in a change of 13% (15% among films), against a bar of 10% and 69% for predicting no change", "least_change_taken_as_resolved": "17%"}}}, "atoms_in_the_cell": {"Al": 27, "Li": 9, "O": 53, "Sr": 8}, "density_g_per_cm3": 3.238, "youngs_modulus_gpa": 113.173, "mean_coordination": 4.75, "mean_bond_length_angstrom": 2.042, "formation_energy_ev_per_atom": -3.114, "static_dielectric_constant": 8.9, "refractive_index": 1.66, "tauc_gap_ev": 5.52, "bulk_modulus_gpa": 90.068, "shear_modulus_gpa": 43.846, "electronic_dielectric_constant": 2.711, "hse06_gap_between_levels_at_gamma_ev": 5.243, "failures": [], "structure_from_the_learned_potential": {"cubic_cell_side_angstrom": 10.624, "positions_angstrom": {"Al": [[5.065, 8.635, 7.285], [3.103, 3.443, 5.664], [7.814, 1.622, 5.68], [4.135, 4.41, 2.507], [1.255, 1.152, 6.263], [0.769, 8.616, 7.621], [6.204, 9.135, 2.748], [7.133, 3.709, 2.0], [8.133, 9.448, 7.747], [9.205, 5.73, 3.804], [1.362, 0.425, 8.974], [5.098, 3.943, 8.287], [7.621, 3.203, 8.131], [3.786, 9.508, 9.873], [2.584, 4.666, 10.571], [6.681, 8.629, 10.489], [10.534, 1.58, 4.074], [3.373, 7.504, 1.969], [2.492, 2.431, 2.655], [0.005, 5.49, 9.16], [0.214, 4.134, 6.161], [6.432, 7.646, 5.389], [0.437, 6.997, 2.436], [8.066, 0.814, 2.608], [10.576, 2.715, 9.057], [7.333, 5.642, 9.873], [1.434, 7.814, 10.367]], "Li": [[1.135, 6.374, 5.001], [6.198, 10.422, 5.501], [3.339, 0.332, 7.473], [9.028, 8.484, 1.753], [4.421, 6.615, 9.919], [5.206, 1.542, 3.372], [6.243, 6.441, 1.498], [4.982, 1.51, 6.521], [4.266, 10.341, 1.705]], "O": [[1.548, 10.248, 7.2], [4.497, 8.721, 2.736], [4.053, 8.213, 8.66], [9.023, 5.927, 9.617], [6.815, 9.002, 4.386], [1.886, 4.635, 6.03], [9.329, 10.292, 2.348], [1.004, 6.877, 8.818], [2.943, 1.753, 6.078], [3.104, 0.383, 9.34], [0.252, 2.539, 5.482], [0.063, 5.321, 2.674], [0.471, 1.421, 10.249], [0.749, 2.169, 2.676], [6.413, 0.238, 2.424], [10.34, 4.341, 7.842], [5.572, 3.442, 2.689], [8.765, 1.406, 4.178], [6.004, 2.427, 8.425], [8.145, 4.473, 3.178], [4.471, 6.069, 2.207], [2.527, 6.386, 0.386], [6.98, 4.751, 0.656], [1.989, 7.513, 3.108], [7.126, 8.244, 1.539], [2.847, 8.774, 0.593], [7.739, 9.575, 9.439], [6.263, 7.012, 9.988], [8.033, 0.182, 6.641], [6.862, 8.292, 7.102], [8.793, 2.704, 9.306], [4.757, 7.474, 5.94], [3.894, 4.684, 9.34], [2.956, 3.672, 1.368], [10.017, 5.411, 5.335], [8.066, 3.164, 6.463], [0.902, 4.213, 10.043], [4.757, 10.194, 6.648], [9.62, 8.612, 7.304], [9.597, 7.441, 3.388], [5.338, 9.781, 10.618], [6.768, 4.816, 8.362], [7.967, 2.227, 1.567], [6.174, 1.671, 5.094], [1.484, 7.76, 6.236], [0.857, 1.837, 7.871], [0.969, 9.298, 9.381], [0.175, 7.879, 0.961], [0.749, 0.196, 4.743], [3.287, 0.929, 2.619], [4.486, 4.058, 6.631], [3.26, 3.592, 3.88], [7.459, 6.329, 5.031]], "Sr": [[3.02, 6.27, 7.296], [8.669, 6.3, 7.089], [10.019, 3.583, 1.302], [9.426, 9.31, 4.786], [6.856, 1.102, 10.293], [6.336, 4.198, 4.968], [0.9, 10.453, 1.38], [2.894, 9.28, 4.798]]}}, "structure_relaxed_by_dft": {"cubic_cell_side_angstrom": 10.626, "positions_angstrom": {"Al": [[5.075, 8.626, 7.291], [3.103, 3.444, 5.657], [7.827, 1.625, 5.694], [4.131, 4.409, 2.509], [1.253, 1.156, 6.262], [0.772, 8.618, 7.628], [6.205, 9.137, 2.752], [7.123, 3.715, 1.998], [8.147, 9.454, 7.759], [9.19, 5.747, 3.814], [1.354, 0.426, 8.97], [5.098, 3.941, 8.283], [7.629, 3.206, 8.143], [3.78, 9.515, 9.873], [2.586, 4.657, 10.57], [6.686, 8.633, 10.493], [10.535, 1.575, 4.067], [3.371, 7.509, 1.971], [2.483, 2.428, 2.647], [0.01, 5.487, 9.165], [0.214, 4.136, 6.156], [6.444, 7.646, 5.388], [0.431, 7.0, 2.436], [8.062, 0.818, 2.624], [10.583, 2.721, 9.061], [7.329, 5.642, 9.872], [1.436, 7.812, 10.368]], "Li": [[1.144, 6.37, 4.987], [6.21, 10.418, 5.516], [3.343, 0.335, 7.476], [9.034, 8.491, 1.759], [4.408, 6.623, 9.927], [5.205, 1.541, 3.375], [6.245, 6.441, 1.504], [4.981, 1.508, 6.522], [4.273, 10.344, 1.698]], "O": [[1.539, 10.254, 7.2], [4.499, 8.719, 2.739], [4.049, 8.215, 8.662], [9.025, 5.911, 9.622], [6.825, 9.007, 4.388], [1.886, 4.637, 6.015], [9.332, 10.303, 2.358], [1.002, 6.879, 8.815], [2.943, 1.754, 6.075], [3.097, 0.389, 9.345], [0.256, 2.539, 5.472], [0.059, 5.325, 2.684], [0.467, 1.416, 10.245], [0.741, 2.164, 2.665], [6.41, 0.238, 2.423], [10.357, 4.346, 7.841], [5.57, 3.448, 2.706], [8.766, 1.407, 4.189], [6.01, 2.427, 8.424], [8.139, 4.494, 3.161], [4.462, 6.072, 2.209], [2.52, 6.379, 0.38], [6.959, 4.736, 0.64], [1.983, 7.529, 3.104], [7.125, 8.247, 1.541], [2.855, 8.768, 0.591], [7.748, 9.584, 9.45], [6.267, 7.017, 9.988], [8.052, 0.189, 6.659], [6.877, 8.304, 7.098], [8.803, 2.722, 9.321], [4.775, 7.455, 5.952], [3.888, 4.676, 9.334], [2.965, 3.661, 1.361], [10.01, 5.412, 5.339], [8.08, 3.168, 6.475], [0.905, 4.209, 10.046], [4.756, 10.184, 6.649], [9.625, 8.608, 7.309], [9.601, 7.452, 3.389], [5.337, 9.78, 10.614], [6.764, 4.82, 8.358], [7.962, 2.23, 1.584], [6.188, 1.672, 5.099], [1.489, 7.769, 6.235], [0.848, 1.838, 7.868], [0.983, 9.296, 9.38], [0.176, 7.883, 0.96], [0.753, 0.194, 4.739], [3.271, 0.917, 2.615], [4.488, 4.058, 6.625], [3.25, 3.585, 3.873], [7.489, 6.341, 5.018]], "Sr": [[3.018, 6.271, 7.289], [8.677, 6.306, 7.098], [10.007, 3.591, 1.304], [9.439, 9.307, 4.801], [6.847, 1.108, 10.311], [6.359, 4.203, 4.98], [0.9, 10.453, 1.383], [2.893, 9.303, 4.792]]}}, "run_times": ["melt and quench on the learned potential PET-MAD-S 1.6 (with VASP's single points, to correct its pressure), 6 runs (97 to 104 atoms): 2,669 to 3,141 s each on 4 vCPUs (Intel Xeon).", "r²SCAN+rVV10 relaxation in VASP, 6 runs (97 to 104 atoms): 195 to 380 s each on 16 vCPUs (AMD EPYC, Intel Xeon).", "r²SCAN response to a field in VASP, 4 runs (97 to 99 atoms): 682 to 5,268 s each on 16 vCPUs (AMD EPYC, Intel Xeon).", "r²SCAN+rVV10 force constants in VASP, 4 runs (97 to 99 atoms): 382 to 772 s each on 16 vCPUs (AMD EPYC, Intel Xeon).", "r²SCAN+rVV10 elastic constants in VASP, 6 runs (97 to 104 atoms): 715 to 1,340 s each on 16 vCPUs (AMD EPYC, Intel Xeon).", "HSE06 levels in VASP, 4 runs (97 to 99 atoms): 80 to 174 s each on 16 vCPUs (AMD EPYC, Intel Xeon).", "r²SCAN optical spectrum in VASP, 4 runs (97 to 99 atoms): 403 to 483 s each on 16 vCPUs (AMD EPYC, Intel Xeon)."]}